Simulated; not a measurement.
{"formula": "ScZr2Al", "space_group": "I4/mmm", "property": "orbital make-up of the electronic states", "method": {"name": "r²SCAN, with Löwdin's projections of the states", "program": "our DFT code", "known_error": "In our tests on 61 crystals, our DFT code and VASP agreed within 0.05 eV on a centre and 1 point on a share nine times in ten, but another choice of orbitals often changes a share by 10 to 60% of itself, and typically moves a centre by 0.1 eV, or by 0.3 for an early metal's d and 0.7 for a metal's p."}, "notes": ["Our DFT code projects the states on free atoms' orbitals, made orthogonal by Löwdin's method, and our own script averages over energy, so counts and shares are approximate.", "A shell's centre is the mean energy of the middle 80% of its filled states, over all its element's atoms, and its marks are the means around their 10% and 90% points. Its count includes its share of the bonds, so a formally empty shell has one too.", "Energies are from the Fermi level, and states are counted down to −17 eV. A shell may have gaps between its marks, so its centre is a mean and needn't be a level. Weight in a distant band can pull a mark far out, and the centre too.", "Densities of states are of both spins, and are converged to about 5%, except beside narrow peaks and in dips. Those at the Fermi level are averaged over about 0.1 eV, so beside a steep edge they take in its tail.", "The rest of the states lies in shells that aren't named, such as most elements' outer s, or in no orbital, as between the atoms. Most metals' empty p shells aren't projected on, so their neighbours' counts and shares take in part of that weight.", "The d shell of Sc is wide enough to take in part of the neighbours' states, so its weight in the filled states and at the Fermi level can be too high."], "caution": "The crystal's structure or ground state is in some doubt; see the notes after the results.", "structure": {"cell": {"a": 4.324, "c": 9.055}, "sites": [["Sc", "2a", 0, 0, 0], ["Zr", "4d", 0, 0.5, 0.25], ["Al", "2b", 0, 0, 0.5]], "relaxed_in": "r²SCAN", "starting_structure": "a calculated one from the Alexandria database"}, "values": {"filled_shells": {"Sc 3d": {"electrons_per_atom": 1.8, "centre_eV": -1.27, "lower_mark_eV": -3.4, "upper_mark_eV": -0.3}, "Zr 4d": {"electrons_per_atom": 3.2, "centre_eV": -1.32, "lower_mark_eV": -3.3, "upper_mark_eV": -0.3}, "Al 3p": {"electrons_per_atom": 2.5, "centre_eV": -2.13, "lower_mark_eV": -3.6, "upper_mark_eV": -0.8}}, "states_at_the_fermi_level_per_eV_per_atom": 0.84, "mean_states_per_eV_per_atom_in_ranges_from_the_fermi_level": {"−1.5 to 0 eV": 1.08, "−0.3 to 0 eV": 0.94, "0 to 0.3 eV": 0.92, "0 to 1.5 eV": 1.0}, "shares_at_the_fermi_level_percent": {"Zr 4d": 63, "Sc 3d": 17, "Al 3p": 9, "the rest": 11}, "states_at_the_fermi_level_per_eV_per_atom_of_its_element": {"Sc 3d": 0.58, "Zr 4d": 1.05, "Al 3p": 0.31}}, "ground_state": {"method": "r²SCAN", "program": "our DFT code", "energy_above_hull_meV_per_atom": 44, "magnetic_order": "antiferromagnetic"}, "notes_on_the_results": {"notes": ["Within 1.5 eV of the Fermi level the density of states, per eV and atom and averaged over about 0.1 eV, is highest (1.65) at +1.10 eV. It stays above half of that from +0.83 to +1.48 eV. Within 1.5 eV of the Fermi level it is lowest (0.48) at +0.60 eV.", "The remaining notes are on the crystal's structure and ground state.", "Another structure of this formula, one from Alexandria in space group P4/mmm, lies 12 meV per atom below the crystal.", "DFT often gives a metal weak moments that the real one lacks, so this one's may not be real."]}, "run_times": {"this_property": ["Our DFT code, r²SCAN single point with density of states, 2 runs (8 atoms, 256 k-points, 1,800-point k-mesh for the density of states, spin-polarised): 18 to 24 s each on 16 vCPUs (Intel Xeon)."]}}